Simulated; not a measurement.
{"property": "migration barrier, by several methods", "host": "ZrO2", "host_structure": "monoclinic", "defect": "interstitial Al", "charge": 3, "unpaired_electrons": 0, "definition": "The highest point of the lowest path that was found on which the guest can travel without end in at least one direction, counted from the defect's lowest form (a form is a relaxed local minimum), at a fixed charge and spin. As for diffusion in equilibrium, the path needn't pass through that form, though a guest that starts there has to get out of it first. The guest may take a host atom's site while that atom stays beside it (within 3.3 Å for the lowest form, unless the path has a lower one, and about 4.7 Å on the way, or 0.3 Å more in the larger cell). It leaves out the energy to form the defect, and any trapping at others. That path is r²SCAN's, for travel within the (1 0 0) plane. A rough first look in r²SCAN tried the charges +3 and +1. This one was taken as the lowest of those over part of the gap. It needn't be the stable one at a given Fermi level.", "in_every_method": "The structures are r²SCAN's, in fixed supercells on the host's r²SCAN lattice, and the other methods' values are at those. A method shares the doubts of those that it builds on. There is no zero-point, thermal or spin–orbit term, and the two functionals have no added dispersion term. The values are for supercells with no spin polarisation, and a state with opposite moments on two parts of the defect can be lower. A charged cell has a uniform background, and no correction, which would nearly cancel in a barrier.", "check_against_measurements": "The only measured barriers of interstitials in oxides were of H, Li and He in TiO₂, SnO₂ and In₂O₃. The methods agreed far better with each other than with those. The search can miss a lower form or path, which no later method would mend, and a measured barrier can include trapping or be along a harder direction.", "methods": [{"method": "r²SCAN", "program": "dft", "how": "Plane-wave PAW DFT, on the host's r²SCAN lattice, with the supercell fixed and all atoms free. Forms were relaxed from many starts and joined by climbing-image elastic bands, in r²SCAN at 420 eV, in 96 sites with one mean-value k-point. The search then went on from its low forms and hops in 240 sites with the Γ point. In all it took 105 relaxations and 78 bands in r²SCAN. r²SCAN's barrier is from single points on the deciding structures, at 520 eV with one mean-value k-point. Those runs were made earlier, and aren't among the times below.", "known_error": "It missed 5 measured barriers in oxides by 0.42 eV on average (at worst 1.16 too low).", "barrier_eV": 2.29}, {"method": "HSE06", "program": "dft", "how": "r²SCAN's value, plus the change from r²SCAN to HSE06 in self-consistent single points, in 96 sites at 520 eV with one mean-value k-point.", "known_error": "It missed 5 measured barriers in oxides by 0.44 eV on average (at worst 1.17 too low).", "barrier_eV": 2.31}, {"method": "RPA+ on r²SCAN's orbitals", "program": "dft", "how": "r²SCAN's value, plus the change from r²SCAN to exact exchange with random-phase correlation and a local short-range correction, evaluated once on r²SCAN's orbitals. That is for the whole cell of 96 sites at 500 eV, without the cores' correlation, at the one k-point (½, ½, 0).", "known_error": "It missed 5 measured barriers in oxides by 0.47 eV on average (at worst 1.16 too low). Another k-point moved its change by up to 0.24 eV in a test with a small gap, and by 0.03 or less in four others.", "barrier_eV": 2.39, "each_run_with_its_scf": ["27.2 minutes on 32 vCPUs, with 25 GiB", "25.4 minutes on 32 vCPUs, with 25 GiB"]}, {"method": "RPA+ on HSE06's orbitals", "program": "dft", "how": "HSE06's value, plus the change from HSE06 to exact exchange with random-phase correlation and a local short-range correction, evaluated once on HSE06's orbitals. That is for the whole cell of 96 sites at 500 eV, without the cores' correlation, at the one k-point (½, ½, 0).", "known_error": "It missed 5 measured barriers in oxides by 0.47 eV on average (at worst 1.16 too low). Other k-points moved its change by up to 0.05 eV in five hops in Si and Ge.", "barrier_eV": 2.4, "each_run_with_its_scf": ["35.7 minutes on 32 vCPUs, with 37 GiB", "36.2 minutes on 32 vCPUs, with 37 GiB"]}, {"method": "CCSD(T) embedded in RPA+", "program": "dft", "how": "The value in RPA+ on HSE06's orbitals, plus the change when coupled cluster with singles, doubles and perturbative triples replaces it for 48 electrons on and around 1 Al and 6 O, in the same cell and at the same k-point. It keeps about 8 to 11 virtual natural orbitals for each occupied one, with an MP2 correction for more. The rest of the crystal stays in RPA+.", "known_error": "It missed 5 measured barriers in oxides by 0.46 eV on average (at worst 1.13 too low). A larger region or more virtual orbitals moved it by up to 0.03 eV in five simple closed-shell hops.", "barrier_eV": 2.44, "each_run_with_its_scf_and_rpa": ["74.4 minutes on 32 vCPUs, with 37 GiB", "66.5 minutes on 32 vCPUs, with 37 GiB"]}], "warnings_in_those_runs": {"correlation_precision": "With these settings, the correlated method runs partly below double precision."}, "structures": {"about": "r²SCAN's places in the smaller cell, in Å, of the atoms near the change, at the minimum and then at the saddle, where like atoms are paired by nearness. The saddle needn't lie beside the minimum, so the arrows needn't show a single hop, and an atom's periodic image may be nearer to the guest than the place that is shown. A star marks CCSD(T)'s region.", "unit_cell_ang": [[5.154, 0.0, 0.0], [0.0, 5.226, 0.0], [-0.872, 0.0, 5.259]], "supercell_ang": [[-1.744, 0.0, 10.518], [9.436, 0.0, 5.259], [-0.872, 10.451, 5.259]], "atoms": ["Al* 0.00 0.00 0.00 → 0.23 -0.99 -0.31", "O* -0.39 -0.57 -1.73 → -0.42 -0.49 -1.78", "O* -0.83 -1.41 0.71 → -0.84 -1.60 0.87", "O* 1.70 -0.79 -0.13 → 1.93 -0.89 -0.20", "O* -0.22 0.91 1.56 → -0.15 0.86 1.50", "O* 0.18 1.69 -0.79 → 0.26 2.02 -0.97", "O* 0.14 -3.25 -0.87 → 0.24 -2.90 -0.89", "Zr 0.93 -2.68 1.06 → 1.02 -2.85 1.28", "Zr 1.68 0.54 -1.89 → 1.58 0.70 -1.84", "Zr -1.63 -2.24 -1.20 → -1.80 -2.33 -1.24", "Zr -2.26 0.00 1.60 → -2.08 0.05 1.51", "O -2.64 1.45 0.07 → -2.64 1.47 0.03", "Zr 1.02 2.68 1.01 → 0.95 2.61 0.99", "O 2.62 1.56 -0.06 → 2.60 1.53 -0.04", "O 1.59 -1.15 2.43 → 1.62 -1.21 2.45"]}, "run_times": ["r²SCAN single point, in the DFT code, 2 runs (97 atoms): 12 to 13 s each on 16 vCPUs (AMD EPYC).", "HSE06 single point, in the DFT code, 2 runs (97 atoms): 56 to 59 s each on 16 vCPUs (AMD EPYC).", "RPA+ single point on r²SCAN's orbitals, in the DFT code, 2 runs (97 atoms): 1,527 to 1,636 s each on 32 vCPUs (AMD EPYC).", "RPA+ single point on HSE06's orbitals, in the DFT code, 2 runs (97 atoms): 2,143 to 2,172 s each on 32 vCPUs (AMD EPYC).", "CCSD(T) within RPA+ single point on HSE06's orbitals, in the DFT code, 2 runs (97 atoms): 3,992 to 4,468 s each on 32 vCPUs (AMD EPYC)."]}